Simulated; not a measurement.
{"formula": "TlAgPbF6", "space_group": "P4_2nm", "property": "refractive index and optical absorption", "method": {"name": "r²SCAN by independent particles, moved to HSE06's gap, without excitons, local fields, phonons or spin–orbit coupling", "program": "dft", "known_error": "In our tests on 54 crystals with direct gaps over 1.2 eV, it missed the refractive index measured below the gap by 3% on average, while Abbe numbers were about a quarter too high, and absorption near the edge was often only half the measured."}, "notes": ["If p, d or f levels of Tl and Pb form a band edge, spin–orbit coupling mixes them, which can brighten a weak or forbidden transition, though not one that parity forbids.", "The onsets share the error of HSE06's gap. In our tests on 80 compounds of Cu or Ag, HSE06 missed the measured gap by 0.35 eV on average, and was usually too narrow.", "In our tests on five halides of Tl or Pb, HSE06's gap with the coupling was 0.4 to 1.0 eV narrower than the measured one.", "Coordinates of k are in the reciprocal axes of the conventional cell.", "The remaining notes are on the crystal's structure and ground state.", "r²SCAN puts Cu's and Ag's filled d levels too high, so such a compound's gap is typically 1 to 2 eV too narrow, and can close."], "caution": "Some of these results are doubtful; see the notes after them.", "structure": {"cell": {"a": 5.361, "c": 11.172}, "sites": [["Tl", "2a", 0, 0, 0], ["Ag", "2a", 0, 0, 0.3347], ["Pb", "2a", 0, 0, 0.6664], ["F", "4c", 0.1842, 0.1842, 0.1503], ["F", "4c", 0.1878, 0.1878, 0.8518], ["F", "4c", 0.2113, 0.2113, 0.505]], "relaxed_in": "r²SCAN", "starting_structure": "a calculated one from the Alexandria database"}, "values": {"refractive_index_at_long_wavelengths": 1.73, "electronic_permittivity": 2.98, "refractive_index_at_589_nm": 1.79, "refractive_index_at_589_nm_by_polarisation": {"across c": 1.78, "along c": 1.8}, "birefringence_at_long_wavelengths": 0.024, "birefringence_at_589_nm": 0.016, "abbe_number": 14, "onset_of_direct_absorption_at_1_per_μm_eV": 3.49, "onset_above_band_gap_eV": 0.06, "onset_of_direct_absorption_at_10_per_μm_eV": 3.49, "direct_absorption_at_589_nm_per_μm": 0, "efficiency_of_an_ideal_solar_cell_0.5_μm_thick_by_direct_absorption_percent": 1.3}, "ground_state": {"method": "r²SCAN", "program": "dft", "energy_above_hull_meV_per_atom": 57, "magnetic_order": "none"}, "notes_on_the_results": {"notes": ["Every transition is moved up by 1.34 eV, which makes the least direct gap 3.49 eV, as in HSE06. The band gap in HSE06 is 3.43 eV, and without phonons nothing is absorbed between the two.", "The transition across r²SCAN's least direct gap, at a point near k = (0.22, 0.22, 0.48), is weak: its Kane energy 2|p|²/m is 0.25 eV, as a mean over polarisations (0.35 across c and 0.04 along c). No transition at that point up to 3.0 eV higher has a mean Kane energy of 1 eV. But absorption is strong just above that gap, so the transition across the least direct gap doesn't describe the edge.", "Up to 10 eV, the mean ε₂, smoothed by 0.1 eV, has 5 peaks, of which the lowest in energy and the most prominent are 2.5 at 3.6 eV, 2.6 at 5.0 eV, 2.1 at 7.6 eV and 3.3 at 8.7 eV.", "Spin–orbit coupling, which is left out, narrows the least direct gap by 0.16 eV, and may move the onsets by as much."]}, "run_times": {"this_property": ["HSE06 single point with band energies (18 atoms, 36 k-points, bands at 6 k-points): 93 s on 16 vCPUs (Intel Xeon).", "r²SCAN single point with independent-particle optics (18 atoms, 64 k-points, 152 bands, k·p interpolation between the k-points): 2.5 min on 4 vCPUs (Intel Xeon).", "r²SCAN single point with independent-particle optics (18 atoms, 64 k-points, 1 k-point for the optics, 28 empty bands): 52 s on 4 vCPUs (Intel Xeon).", "Together these used 38 vCPU-minutes."]}}